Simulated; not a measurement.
{"material": "amorphous Si₆₂Li₂₀P₁₃Mg₅ oxide", "family": "silicate glasses and oxynitrides", "design": {"base": "Si", "second": "Li", "second_percent": 20, "third": "P", "third_percent": 13, "fourth": "Mg", "fourth_percent": 5, "nitrogen": 0}, "nominal_atomic_percent": {"Li": 7.37, "Mg": 1.84, "O": 63.17, "P": 4.79, "Si": 22.84}, "method": "One cell of this glass, which learned potentials quenched from the melt and DFT then relaxed. One cell's values scatter about the glass's. Springs kept the hot anions from pairing. So fast a quench leaves more disorder than a real glass has, and the composition may really crystallise or unmix. VASP then calculated the cells in r²SCAN+rVV10 at one k-point, without spin. A cell counts as relaxed if no force is over 0.15 eV/Å. A learned potential proposes how the ions follow a strain or a field, and directions in which it slides are pinned. That can leave one cell's modulus a fifth too high. The moduli are Voigt's averages, an upper bound. Neighbours are counted within 1.32 times the cation's usual distance to its three nearest anions, and their means are over the cations. The mean bond length averages each kind of bond's median. The formation energy is from the elements' crystals and molecules, whose runs had their own cutoff and k-meshes, with no correction. The electrons' responses are plain r²SCAN's. The spectrum is of independent electrons on a finer mesh, with the empty bands raised by HSE06's shift. Tauc's line is fitted where α is 30,000 to 200,000 per cm, and no gap is given where it ends well below the cells' lowest transitions. The index is at 633 nm, from ε∞ in a finite field, with that spectrum's dispersion.", "check_against_measurements": {"summary": "Against measurements on dense films and bulk glasses of oxides and oxynitrides, this method's mean error, and its root-mean-square error in a change, were: density 1% low and 5% (45 cases); Young's modulus 18% low and 21% (29 cases); index 1% high and 3% (34 cases); dielectric constant κ 3% low and 37% (76 cases); Tauc gap 13% low and 23% (31 cases, and 1 with no value). Over amorphous materials of all sorts, they were 1% high and 2% for 50 bond lengths, and 1% high and 13% for 53 coordination numbers. No formation energy or thermal conductivity was compared.", "properties": {"density": {"bar": "met", "least_change_taken_as_resolved": "12%"}, "Young's modulus": {"bar": "missed, with an error in a change of 21% (23% among films), against a bar of 11% and 64% for predicting no change", "least_change_taken_as_resolved": "26%"}, "refractive index": {"bar": "missed, with an error in a change of 4.1% among films, against a bar of 3.5% and 19% for predicting no change", "least_change_taken_as_resolved": "7%"}, "dielectric constant κ": {"bar": "missed, with an error in a change of 37% (45% among films), against a bar of 15% and 90% for predicting no change", "least_change_taken_as_resolved": "45%"}, "Tauc gap": {"bar": "missed, with an error in a change of 23%, against a bar of 9% and 39% for predicting no change", "least_change_taken_as_resolved": "26%"}, "mean bond length": {"bar": "missed, with an error in a change of 2.7% among films, against a bar of 2% and 22% for predicting no change", "least_change_taken_as_resolved": "4%"}, "mean coordination number": {"bar": "missed, with an error in a change of 13% (15% among films), against a bar of 10% and 69% for predicting no change", "least_change_taken_as_resolved": "17%"}}}, "atoms_in_the_cell": {"Li": 7, "Mg": 2, "O": 64, "P": 5, "Si": 23}, "density_g_per_cm3": 2.272, "youngs_modulus_gpa": 50.36, "mean_coordination": 3.838, "mean_bond_length_angstrom": 1.673, "formation_energy_ev_per_atom": -2.824, "static_dielectric_constant": 4.591, "refractive_index": 1.484, "tauc_gap_ev": 7.295, "bulk_modulus_gpa": 31.735, "shear_modulus_gpa": 20.38, "electronic_dielectric_constant": 2.177, "hse06_gap_between_levels_at_gamma_ev": 6.354, "failures": [], "structure_from_the_learned_potential": {"cubic_cell_side_angstrom": 11.158, "positions_angstrom": {"Li": [[4.58, 0.448, 2.007], [11.12, 11.047, 3.177], [1.415, 10.641, 0.197], [0.998, 2.328, 4.1], [6.858, 4.943, 9.338], [8.489, 2.614, 1.451], [6.115, 2.578, 11.0]], "Mg": [[4.174, 0.18, 9.528], [9.481, 3.251, 4.306]], "O": [[5.299, 0.579, 6.81], [7.322, 5.99, 2.2], [5.909, 2.01, 4.753], [2.739, 3.326, 11.079], [10.607, 4.287, 7.493], [10.438, 1.843, 3.163], [5.661, 0.647, 10.632], [7.361, 3.89, 0.763], [8.4, 9.478, 3.006], [8.53, 3.817, 5.852], [8.407, 5.374, 8.095], [0.047, 9.663, 6.39], [10.233, 0.703, 8.211], [2.664, 10.158, 5.758], [10.115, 7.251, 7.004], [0.997, 2.083, 9.46], [1.654, 6.646, 5.266], [7.971, 7.943, 8.282], [1.397, 0.457, 4.198], [5.541, 7.162, 8.616], [3.345, 1.441, 5.323], [1.967, 4.531, 6.749], [6.575, 9.427, 9.883], [0.146, 3.773, 4.922], [4.85, 6.462, 2.905], [8.104, 0.504, 9.674], [5.774, 4.122, 3.529], [10.206, 2.663, 0.78], [1.581, 0.026, 7.935], [8.753, 9.001, 5.606], [3.763, 10.841, 3.558], [3.855, 9.516, 9.084], [10.801, 8.012, 4.487], [9.928, 6.992, 9.621], [6.03, 3.272, 9.269], [3.617, 4.994, 4.737], [0.807, 2.177, 6.815], [1.694, 7.511, 2.712], [5.659, 1.942, 2.24], [7.554, 10.629, 0.834], [7.825, 2.708, 3.287], [1.669, 9.081, 10.342], [3.613, 2.17, 8.952], [3.483, 4.206, 2.277], [2.78, 0.651, 10.829], [1.906, 8.622, 7.833], [0.355, 0.519, 1.388], [4.728, 3.156, 6.858], [4.092, 4.872, 8.789], [1.263, 2.82, 2.062], [6.148, 9.412, 7.309], [3.702, 6.548, 6.862], [1.569, 5.323, 0.938], [7.886, 0.368, 7.076], [8.782, 8.336, 0.561], [6.86, 6.108, 10.838], [9.143, 5.678, 0.611], [3.037, 7.166, 9.41], [0.03, 5.867, 3.033], [6.837, 7.741, 4.183], [6.73, 10.348, 4.963], [8.594, 2.721, 8.258], [11.131, 7.362, 0.716], [6.387, 8.403, 1.735]], "P": [[7.59, 5.371, 0.754], [2.798, 0.104, 4.605], [6.321, 2.653, 3.375], [2.605, 8.676, 9.273], [11.065, 1.925, 1.743]], "Si": [[9.122, 6.845, 8.233], [4.4, 4.966, 3.346], [4.807, 1.851, 5.935], [4.677, 3.375, 8.495], [1.542, 9.92, 6.939], [0.565, 1.286, 8.122], [4.115, 6.428, 8.422], [6.572, 10.752, 6.536], [7.663, 9.132, 4.427], [2.232, 3.91, 1.313], [6.948, 10.894, 10.501], [0.772, 6.989, 3.989], [6.49, 8.476, 8.576], [2.461, 2.047, 10.153], [8.672, 1.114, 8.298], [0.566, 3.75, 6.449], [8.997, 4.008, 7.333], [6.305, 7.145, 2.76], [7.802, 9.197, 1.504], [9.702, 7.117, 0.043], [2.751, 5.659, 5.92], [10.227, 8.456, 5.932], [0.838, 6.495, 1.724]]}}, "structure_relaxed_by_dft": {"cubic_cell_side_angstrom": 11.199, "positions_angstrom": {"Li": [[4.608, 0.438, 2.04], [11.152, 11.157, 3.214], [1.41, 10.678, 0.195], [1.001, 2.363, 4.09], [6.887, 4.961, 9.357], [8.526, 2.628, 1.476], [6.136, 2.592, 11.068]], "Mg": [[4.19, 0.167, 9.599], [9.513, 3.276, 4.319]], "O": [[5.342, 0.586, 6.819], [7.338, 6.018, 2.187], [5.917, 2.04, 4.768], [2.75, 3.328, 11.129], [10.65, 4.295, 7.52], [10.474, 1.892, 3.155], [5.689, 0.643, 10.675], [7.385, 3.906, 0.787], [8.42, 9.512, 3.009], [8.574, 3.852, 5.87], [8.449, 5.388, 8.129], [0.05, 9.679, 6.411], [10.27, 0.717, 8.249], [2.653, 10.22, 5.773], [10.141, 7.272, 7.034], [1.011, 2.099, 9.485], [1.663, 6.637, 5.273], [7.987, 7.957, 8.305], [1.406, 0.5, 4.224], [5.55, 7.204, 8.645], [3.361, 1.449, 5.365], [1.98, 4.531, 6.77], [6.608, 9.466, 9.906], [0.144, 3.787, 4.949], [4.873, 6.481, 2.922], [8.133, 0.514, 9.706], [5.79, 4.133, 3.523], [10.252, 2.683, 0.768], [1.57, 0.023, 7.963], [8.796, 9.022, 5.61], [3.76, 10.905, 3.586], [3.863, 9.549, 9.137], [10.843, 8.003, 4.516], [9.944, 7.018, 9.662], [6.056, 3.277, 9.308], [3.64, 4.996, 4.757], [0.805, 2.184, 6.846], [1.686, 7.519, 2.723], [5.696, 1.945, 2.258], [7.597, 10.652, 0.821], [7.847, 2.729, 3.324], [1.665, 9.099, 10.358], [3.632, 2.188, 8.996], [3.488, 4.23, 2.29], [2.783, 0.658, 10.86], [1.938, 8.665, 7.85], [0.36, 0.55, 1.403], [4.748, 3.162, 6.897], [4.125, 4.894, 8.824], [1.26, 2.85, 2.061], [6.178, 9.452, 7.333], [3.713, 6.552, 6.888], [1.575, 5.341, 0.936], [7.924, 0.359, 7.106], [8.802, 8.346, 0.57], [6.88, 6.107, 10.869], [9.159, 5.691, 0.608], [3.045, 7.197, 9.428], [0.024, 5.864, 3.041], [6.875, 7.763, 4.189], [6.773, 10.383, 4.981], [8.624, 2.728, 8.268], [11.158, 7.365, 0.72], [6.403, 8.434, 1.741]], "P": [[7.61, 5.385, 0.752], [2.801, 0.131, 4.633], [6.344, 2.67, 3.393], [2.614, 8.707, 9.298], [11.108, 1.957, 1.739]], "Si": [[9.149, 6.868, 8.266], [4.418, 4.984, 3.36], [4.831, 1.862, 5.962], [4.7, 3.387, 8.533], [1.543, 9.96, 6.96], [0.566, 1.291, 8.154], [4.131, 6.452, 8.45], [6.608, 10.789, 6.555], [7.698, 9.159, 4.438], [2.243, 3.93, 1.316], [6.982, 10.932, 10.533], [0.771, 6.986, 4.004], [6.512, 8.51, 8.6], [2.472, 2.059, 10.185], [8.704, 1.12, 8.327], [0.572, 3.757, 6.477], [9.037, 4.025, 7.359], [6.327, 7.171, 2.767], [7.825, 9.222, 1.506], [9.727, 7.131, 0.046], [2.767, 5.662, 5.939], [10.266, 8.471, 5.952], [0.831, 6.505, 1.729]]}}, "run_times": ["melt and quench on the learned potential PET-MAD-S 1.6 (with VASP's single points, to correct its pressure), 6 runs (98 to 101 atoms): 7,318 to 8,178 s each on 4 vCPUs (AMD EPYC).", "r²SCAN+rVV10 relaxation in VASP, 6 runs (98 to 101 atoms): 190 to 360 s each on 16 vCPUs (AMD EPYC, Intel Xeon).", "r²SCAN response to a field in VASP, 4 runs (98 to 101 atoms): 604 to 1,355 s each on 16 vCPUs (AMD EPYC, Intel Xeon).", "r²SCAN+rVV10 force constants in VASP, 4 runs (98 to 101 atoms): 477 to 786 s each on 16 vCPUs (AMD EPYC, Intel Xeon).", "r²SCAN+rVV10 elastic constants in VASP, 6 runs (98 to 101 atoms): 766 to 1,385 s each on 16 vCPUs (AMD EPYC, Intel Xeon).", "HSE06 levels in VASP, 4 runs (98 to 101 atoms): 104 to 130 s each on 16 vCPUs (AMD EPYC).", "r²SCAN optical spectrum in VASP, 4 runs (98 to 101 atoms): 330 to 599 s each on 16 vCPUs (AMD EPYC).", "r²SCAN response to a field in VASP (again, by damped steps, as the Born charges had missed their sum rule) (99 atoms): 1,253 s on 16 vCPUs (AMD EPYC)."]}